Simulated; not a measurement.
{"formula": "Mn4Pd5In", "space_group": "Pmmm", "property": "relaxed structure and formation energy", "method": {"name": "r²SCAN", "program": "dft", "known_error": "On magnetic metals in our tests, it missed measured formation enthalpies by 0.08 eV per atom and volumes by 2% on average. Its competing phases and elements may have used any of our builds. Put on one zero, their energies agreed within 0.13 meV per atom in nine of ten, but about one magnetic run in fifty ended in another state."}, "notes": ["A learned potential took the relaxation's first steps, and DFT finished it. No distortion of lower symmetry was looked for, except any that an order of spins or orbitals brings, so the crystal may be unstable against one.", "The hull is built from a list of measured and predicted phases of these elements, in the same method. Most of those were relaxed by a learned potential and then loosely by DFT, which in a few left the potential's cell as it was.", "In our tests the cohesive energies of 22 transition metals missed by 0.4 eV per atom on average, and a compound carries its elements' errors in proportion.", "The states at the Fermi level are averaged over about 0.1 eV.", "A label such as Mn1 counts that element's sites, in the structure's order.", "The formation energy is relative to antiferromagnetic δ-Mn (lower in r²SCAN than its usual form), fcc Pd (ferromagnetic in r²SCAN, unlike the real metal; the moments lower that metal by about 10 meV per Pd atom) and tetragonal In.", "Our list of phases has no other structure of this formula, so none was compared.", "r²SCAN can give a metal moments that are too large, or that the real one lacks, and can choose the wrong order.", "r²SCAN's large moments on Mn made several metals' volumes over 5% too large in our tests."], "structure": {"cell": {"a": 2.904, "b": 3.605, "c": 14.612}, "sites": [["Mn", "2q", 0, 0, 0.0975], ["Mn", "2q", 0, 0, 0.2914], ["Pd", "1f", 0.5, 0.5, 0], ["Pd", "2t", 0.5, 0.5, 0.1943], ["Pd", "2t", 0.5, 0.5, 0.3899], ["In", "1c", 0, 0, 0.5]], "relaxed_in": "r²SCAN", "before_relaxation": {"source": "a calculated one from the Alexandria database", "space_group": "P4/mmm", "cell": {"a": 3.168, "c": 15.694}, "sites": [["Mn", "2g", 0, 0, 0.0968], ["Mn", "2g", 0, 0, 0.2909], ["Pd", "1c", 0.5, 0.5, 0], ["Pd", "2h", 0.5, 0.5, 0.1938], ["Pd", "2h", 0.5, 0.5, 0.3881], ["In", "1b", 0, 0, 0.5]]}}, "values": {"formation_energy_eV_per_atom": -0.536, "energy_above_hull_meV_per_atom": 16, "cohesive_energy_eV_per_atom": 4.12, "band_gap_eV": 0.0, "states_at_fermi_level_per_eV_per_atom": 0.21, "unenhanced_sommerfeld_coefficient_mJ_per_K2_per_mol_of_atoms": 0.51, "density_g_per_cm3": 9.41, "volume_Å3_per_atom": 15.3, "magnetic_order": "antiferromagnetic", "kind_of_order_is_decided_in_this_method": true, "net_moment_μB_per_formula_unit": 0.0, "dimensions_of_bonding": 3, "is_polar": false, "nearest_neighbours_Å": {"Mn–Pd": 2.71, "Pd–In": 2.82}, "neighbours": {"Mn1": "8 Pd (4 at 2.71 and 4 at 2.72 Å) and 4 Mn (1 at 2.83, 1 at 2.85 and 2 at 2.90 Å) [cuboctahedron]", "Mn2": "8 Pd (4 at 2.71 and 4 at 2.73 Å), 3 Mn (1 at 2.83 and 2 at 2.90 Å) and 1 In at 3.05 Å [cuboctahedron]", "Pd1": "8 Mn at 2.72 Å and 4 Pd (2 at 2.84 and 2 at 2.90 Å) [cuboctahedron]", "Pd2": "8 Mn at 2.71 Å and 4 Pd (1 at 2.84, 1 at 2.86 and 2 at 2.90 Å) [cuboctahedron]", "Pd3": "4 Mn at 2.73 Å, 4 In at 2.82 Å and 4 Pd (1 at 2.86, 2 at 2.90 and 1 at 3.22 Å)", "In": "8 Pd at 2.82 Å, 2 In at 2.90 Å and 2 Mn at 3.05 Å [cuboctahedron]"}, "lowest_mixture_of_other_formulas": [{"formula": "MnPd", "space_group": "P4/mmm", "share_of_atoms": 0.6, "formation_energy_eV_per_atom": -0.544, "structure_is_from": "the Materials Project"}, {"formula": "Pd2MnIn", "space_group": "Fm-3m", "share_of_atoms": 0.4, "formation_energy_eV_per_atom": -0.563, "structure_is_from": "the Materials Project"}], "energy_above_that_mixture_meV_per_atom": 16}, "notes_on_the_results": {"notes": ["The crystal's relaxation began in space group P4/mmm with 10 atoms in the primitive cell, and didn't keep that symmetry.", "Its electrons could fill whole bands, but these overlap the next by at least 1.60 eV."]}, "run_times": {"relaxation_and_ground_state": ["The learned potential PET-OMat, first guess at the structure, which DFT may not use (10 atoms): 11 s on 4 vCPUs (Intel Xeon).", "r²SCAN single point, 21 runs (spin-polarised): from 18 s (10 atoms, 50 k-points) to 63 s (10 atoms, 576 k-points) on 4 vCPUs (Intel Xeon), summing to 14 min.", "r²SCAN single point, 29 runs (spin-polarised): from 9 s (20 atoms, 162 k-points, light settings) to 59 s (40 atoms, 128 k-points, light settings) on 16 vCPUs, summing to 12 min.", "r²SCAN relaxation, 7 runs (spin-polarised): from 10 s (10 atoms, 288 k-points, 5 steps) to 2.2 min (20 atoms, 120 k-points, 15 steps) on 16 vCPUs, summing to 8.3 min.", "r²SCAN single point with band energies (20 atoms, 280 k-points, bands at 160 k-points, spin-polarised): 2.5 min on 16 vCPUs (Intel Xeon).", "Together these used 7.0 vCPU-hours."]}}